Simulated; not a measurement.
{"formula": "Rb2B2P2O9", "space_group": "P-1", "property": "band gap", "method": {"name": "HSE06, without phonons or spin–orbit coupling, but for the values that name the coupling", "program": "dft"}, "notes": ["Coordinates of k are in the reciprocal axes of the conventional cell."], "values": {"band_gap_eV": 7.55, "gap_type": "indirect", "valence_top_at": "zone-boundary point k = (0.5, −0.5, 0)", "conduction_bottom_at": "Γ", "least_direct_gap_eV": 7.72, "least_direct_gap_at": "Γ", "band_gap_with_spin_orbit_eV": 7.55}, "structure": {"cell": {"a": 4.49, "b": 6.31, "c": 7.71, "alpha": 94.3, "beta": 106.47, "gamma": 108.59}, "sites": [["Rb", "2i", 0.2251, 0.7901, 0.6513], ["B", "2i", 0.1535, 0.22, 0.9769], ["P", "2i", 0.3728, 0.6463, 0.2036], ["O", "1a", 0, 0, 0], ["O", "2i", 0.0513, 0.7043, 0.1755], ["O", "2i", 0.259, 0.3821, 0.1549], ["O", "2i", 0.4123, 0.272, 0.6006], ["O", "2i", 0.4688, 0.2405, 0.9364]], "relaxed_in": "r²SCAN", "starting_structure": "a guess, made by putting other elements into another crystal's structure, and relaxing or resizing it with learned potentials"}, "ground_state": {"method": "r²SCAN", "program": "dft", "energy_above_hull_meV_per_atom": 0, "band_gap_eV": 6.45, "magnetic_order": "none"}, "notes_on_the_results": {"notes": ["Spin–orbit coupling doesn't change the gap in r²SCAN on this structure, and so is taken not to change HSE06's."], "on_the_method": {"known_error": "In our tests on 19 crystals other than halides to which it gave over 6 eV, HSE06 missed the measured gap, mostly an edge of absorption, by 0.65 eV on average, and was usually too narrow."}}, "run_times": {"this_property": ["HSE06 single point with band energies (15 atoms, 30 k-points, bands at 7 k-points): 25 s on 16 vCPUs (Intel Xeon).", "r²SCAN+SOC single point with band energies (15 atoms, 60 k-points, with a search for the band edges over many further k-points): 18 s on 16 vCPUs (Intel Xeon).", "Together these used 11 vCPU-minutes.", "Of these, the runs added for a study of the band edges with spin–orbit coupling (methods run: r²SCAN+SOC) used 4.8 vCPU-minutes.", "A calculation may also rest on runs that weren't added for it."]}}